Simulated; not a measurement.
{"material": "amorphous Si₀.₇Nb₀.₃O₂.₁₅ on monolayer MoS₂", "family": "amorphous insulators on monolayer channels", "design": {"channel": "MoS2", "host": "Si", "guest": "Nb", "share": 0.3, "nitrogen": 0}, "what": "one cell of amorphous Si₀.₇Nb₀.₃O₂.₁₅", "formula": "Nb10O73Si24", "method": "Quenched from the melt with the learned potential PET-MAD, which also gave the vibrations, and relaxed with its cell in r²SCAN (our DFT code). The gap with vibrations is from one snapshot, so its difference from the gap at rest is noisy. A gap is at Γ. It passes over one filled level for every 20 anions, and up to as many empty ones that are spread over fewer than ten atoms. The optical permittivity is from r²SCAN in VASP.", "check_against_measurements": {"summary": "This method failed its check, against 20 barriers for holes by photoemission on MoS₂ and WS₂ of one or more layers. A change of insulator was 1.31 eV off (root mean square), where 0.5 was allowed and predicting no change gives 1.28. The values were 1.0 eV off, and the worst, one each of TiO₂ and ZnO, 2.5 eV. Three changes of channel on silica were 0.95 eV off, against 0.57. Six conduction edges by internal photoemission were from 0.4 eV too low to 1.4 eV too high. These figures are from before hydrogen was tethered to the anions in the melt. The channel's gap, which the barrier for electrons subtracts, is unchecked, as are the density, the permittivity and the bonds.", "properties": {}}, "caveats": ["By our own rule, a cell is partly crystallised if its cations' strongest Bragg peak is over half a perfect crystal's. Glassy ones have 0.15 to 0.4 of it, and some lie between.", "The hybrid's gaps of these glasses can miss those of real films by about 2 eV either way. Silica's is 9.9 eV against a measured 8.9 (Afanas'ev and Stesmans, 2000)."], "quench_ps": 13.8, "partly_crystallised": false, "density_g_cm3": 2.33, "optical_permittivity_zz": 2.391, "gap_ev": {"r2scan": 4.215, "hse06": 5.363, "dielectric_dependent_pbe0": 7.814, "dielectric_dependent_pbe0_with_vibrations": 7.571}, "cations": {"Nb": {"anions_around": 5.0, "median_bond_angstrom": 1.926}, "Si": {"anions_around": 4.0, "median_bond_angstrom": 1.621}}, "largest_force_left_ev_angstrom": 0.027, "structure_from_learned_potential": {"lattice_angstrom": [[12.427, 0.0, 0.0], [0.0, 12.427, 0.0], [0.0, 0.0, 12.427]], "sites_fractional": [["O", 0.4407, 0.7436, 0.8143], ["O", 0.1739, 0.7445, 0.1998], ["O", 0.0038, 0.7925, 0.297], ["O", 0.1532, 0.26, 0.7558], ["O", 0.4458, 0.0089, 0.2867], ["O", 0.5491, 0.6433, 0.3043], ["O", 0.7338, 0.0929, 0.6228], ["O", 0.6626, 0.4215, 0.7098], ["Si", 0.3604, 0.81, 0.5091], ["O", 0.5017, 0.203, 0.2155], ["Si", 0.4726, 0.2533, 0.7908], ["O", 0.8868, 0.4106, 0.2824], ["O", 0.0546, 0.9626, 0.4687], ["Si", 0.5615, 0.518, 0.9955], ["Si", 0.2496, 0.1706, 0.7749], ["O", 0.3837, 0.0868, 0.0833], ["Nb", 0.3487, 0.483, 0.1333], ["O", 0.3672, 0.6575, 0.2114], ["O", 0.3604, 0.2184, 0.7289], ["O", 0.3917, 0.7623, 0.3923], ["Nb", 0.0424, 0.0902, 0.6806], ["Si", 0.4092, 0.1112, 0.2088], ["Si", 0.0864, 0.693, 0.2845], ["O", 0.7834, 0.386, 0.1037], ["O", 0.1503, 0.4763, 0.7536], ["O", 0.9811, 0.1252, 0.8085], ["Si", 0.4622, 0.0167, 0.4186], ["O", 0.0365, 0.0077, 0.1225], ["O", 0.6117, 0.5879, 0.0946], ["O", 0.0356, 0.5827, 0.2435], ["Nb", 0.0169, 0.1561, 0.1589], ["O", 0.5738, 0.2128, 0.7224], ["O", 0.1919, 0.0735, 0.7045], ["O", 0.8436, 0.2513, 0.7253], ["Si", 0.7975, 0.0717, 0.2661], ["O", 0.6623, 0.21, 0.0753], ["Nb", 0.4287, 0.8272, 0.943], ["O", 0.9952, 0.3679, 0.8477], ["O", 0.1412, 0.6694, 0.4024], ["Nb", 0.0375, 0.4256, 0.2596], ["O", 0.5458, 0.813, 0.0108], ["O", 0.4097, 0.133, 0.4488], ["O", 0.4831, 0.4696, 0.2107], ["Si", 0.7019, 0.3222, 0.0237], ["Si", 0.1291, 0.7214, 0.5221], ["Nb", 0.2579, 0.4516, 0.4139], ["Nb", 0.9036, 0.2514, 0.8744], ["O", 0.1267, 0.6304, 0.6132], ["O", 0.426, 0.7495, 0.6037], ["O", 0.0155, 0.1482, 0.5412], ["Si", 0.2117, 0.5472, 0.6647], ["O", 0.6704, 0.0838, 0.2417], ["Si", 0.4226, 0.67, 0.7077], ["Si", 0.0705, 0.0877, 0.4311], ["O", 0.4667, 0.1905, 0.9076], ["O", 0.8641, 0.155, 0.1933], ["O", 0.2323, 0.801, 0.5358], ["O", 0.2532, 0.4714, 0.2609], ["O", 0.692, 0.2939, 0.2687], ["O", 0.1049, 0.4343, 0.3986], ["O", 0.6968, 0.5007, 0.2665], ["O", 0.7623, 0.299, 0.9114], ["Si", 0.5882, 0.5518, 0.2191], ["Nb", 0.9583, 0.888, 0.1839], ["O", 0.3053, 0.6155, 0.7216], ["O", 0.0119, 0.7764, 0.5392], ["O", 0.3755, 0.5557, 0.4058], ["O", 0.4768, 0.3846, 0.7993], ["O", 0.8294, 0.9478, 0.2438], ["O", 0.2455, 0.5845, 0.0735], ["Nb", 0.7051, 0.2769, 0.6639], ["Si", 0.3011, 0.1825, 0.3953], ["O", 0.8412, 0.9088, 0.5166], ["O", 0.9437, 0.2031, 0.0084], ["O", 0.1884, 0.3645, 0.9309], ["O", 0.3055, 0.3101, 0.419], ["O", 0.0518, 0.273, 0.255], ["O", 0.3006, 0.3461, 0.095], ["O", 0.2539, 0.4728, 0.5676], ["Si", 0.1751, 0.3305, 0.0559], ["O", 0.9246, 0.8086, 0.0779], ["O", 0.707, 0.2886, 0.5263], ["Si", 0.9694, 0.8973, 0.5418], ["O", 0.4323, 0.5246, 0.0078], ["Si", 0.4221, 0.6527, 0.3327], ["O", 0.3158, 0.7858, 0.0427], ["O", 0.1395, 0.2077, 0.0769], ["O", 0.9858, 0.9525, 0.6627], ["O", 0.028, 0.0845, 0.3108], ["O", 0.3957, 0.934, 0.4942], ["Si", 0.2717, 0.6993, 0.1282], ["Si", 0.767, 0.3962, 0.2339], ["Si", 0.6303, 0.2007, 0.2011], ["Si", 0.3857, 0.0975, 0.9527], ["O", 0.194, 0.1278, 0.4434], ["Nb", 0.7339, 0.0219, 0.5023], ["O", 0.2693, 0.1284, 0.8968], ["O", 0.3026, 0.1601, 0.2664], ["O", 0.589, 0.0032, 0.454], ["O", 0.5085, 0.5734, 0.6922], ["O", 0.4144, 0.9774, 0.9096], ["O", 0.0918, 0.4135, 0.1126], ["Si", 0.5633, 0.481, 0.7674], ["O", 0.5983, 0.549, 0.875], ["Si", 0.1232, 0.3716, 0.821], ["O", 0.8074, 0.0975, 0.3963], ["O", 0.5952, 0.3927, 0.0089]]}, "structure_after_r2scan": {"lattice_angstrom": [[12.918, -0.024, 0.015], [-0.024, 12.247, 0.416], [0.015, 0.416, 12.499]], "sites_fractional": [["O", 0.4114, 0.7524, 0.7982], ["O", 0.1681, 0.7013, 0.1884], ["O", 0.9906, 0.7651, 0.2469], ["O", 0.1665, 0.2693, 0.7851], ["O", 0.4626, 0.015, 0.3006], ["O", 0.542, 0.6257, 0.3015], ["O", 0.7255, 0.1186, 0.615], ["O", 0.6485, 0.4339, 0.7112], ["Si", 0.3594, 0.8011, 0.4857], ["O", 0.524, 0.2011, 0.1989], ["Si", 0.4765, 0.2558, 0.8068], ["O", 0.8789, 0.3933, 0.3077], ["O", 0.019, 0.0286, 0.4344], ["Si", 0.5694, 0.5193, 0.0015], ["Si", 0.2607, 0.181, 0.802], ["O", 0.3923, 0.0807, 0.1015], ["Nb", 0.363, 0.4543, 0.1331], ["O", 0.3687, 0.6504, 0.2041], ["O", 0.3652, 0.2315, 0.7502], ["O", 0.4058, 0.7658, 0.373], ["Nb", 0.0745, 0.0995, 0.6865], ["Si", 0.4277, 0.1175, 0.2177], ["Si", 0.0701, 0.6646, 0.2654], ["O", 0.7864, 0.4, 0.118], ["O", 0.1319, 0.4839, 0.7467], ["O", 0.9787, 0.1408, 0.7795], ["Si", 0.4734, 0.0136, 0.4311], ["O", 0.044, 0.0052, 0.1459], ["O", 0.617, 0.5824, 0.101], ["O", 0.0233, 0.5459, 0.243], ["Nb", 0.991, 0.1505, 0.103], ["O", 0.5673, 0.2216, 0.7273], ["O", 0.2122, 0.0816, 0.7363], ["O", 0.8216, 0.2722, 0.719], ["Si", 0.7896, 0.0385, 0.2816], ["O", 0.6943, 0.2118, 0.0758], ["Nb", 0.4102, 0.8147, 0.9353], ["O", 0.9941, 0.3619, 0.8402], ["O", 0.1129, 0.662, 0.3892], ["Nb", 0.0249, 0.385, 0.27], ["O", 0.5218, 0.775, 0.9968], ["O", 0.4205, 0.1273, 0.4638], ["O", 0.4948, 0.4469, 0.2098], ["Si", 0.7212, 0.336, 0.0314], ["Si", 0.1244, 0.7326, 0.4932], ["Nb", 0.2604, 0.443, 0.4172], ["Nb", 0.8914, 0.2578, 0.8488], ["O", 0.1218, 0.6524, 0.6015], ["O", 0.4059, 0.7308, 0.5873], ["O", 0.0654, 0.1843, 0.5584], ["Si", 0.1956, 0.5567, 0.6558], ["O", 0.6752, 0.0644, 0.2361], ["Si", 0.4008, 0.6674, 0.7042], ["Si", 0.0855, 0.144, 0.4345], ["O", 0.4782, 0.1802, 0.92], ["O", 0.876, 0.0805, 0.1963], ["O", 0.2337, 0.7987, 0.4871], ["O", 0.2955, 0.4393, 0.2687], ["O", 0.7049, 0.2734, 0.2711], ["O", 0.1215, 0.4207, 0.3855], ["O", 0.6913, 0.4852, 0.28], ["O", 0.7865, 0.3303, 0.9214], ["Si", 0.5881, 0.5361, 0.2239], ["Nb", 0.9344, 0.9017, 0.1898], ["O", 0.289, 0.6096, 0.7199], ["O", 0.0279, 0.8174, 0.4971], ["O", 0.3626, 0.563, 0.4077], ["O", 0.4836, 0.3857, 0.8225], ["O", 0.8209, 0.912, 0.3005], ["O", 0.2587, 0.5532, 0.0763], ["Nb", 0.6837, 0.2949, 0.6559], ["Si", 0.3181, 0.181, 0.4065], ["O", 0.8551, 0.9326, 0.5422], ["O", 0.9164, 0.1588, 0.9734], ["O", 0.1626, 0.3943, 0.9477], ["O", 0.311, 0.3015, 0.4507], ["O", 0.9639, 0.2787, 0.1628], ["O", 0.3059, 0.3251, 0.0793], ["O", 0.2345, 0.4816, 0.5635], ["Si", 0.1797, 0.324, 0.062], ["O", 0.8759, 0.8749, 0.0729], ["O", 0.6752, 0.3212, 0.5207], ["Si", 0.9801, 0.933, 0.5236], ["O", 0.4451, 0.5173, 0.0121], ["Si", 0.4206, 0.6486, 0.3239], ["O", 0.2997, 0.7642, 0.0292], ["O", 0.1263, 0.2047, 0.057], ["O", 0.0315, 0.9669, 0.6384], ["O", 0.0494, 0.2331, 0.3455], ["O", 0.4012, 0.9237, 0.4936], ["Si", 0.2696, 0.6721, 0.1235], ["Si", 0.7683, 0.3885, 0.2481], ["Si", 0.6478, 0.1893, 0.1957], ["Si", 0.3936, 0.0924, 0.972], ["O", 0.2092, 0.1166, 0.4332], ["Nb", 0.7338, 0.0249, 0.5166], ["O", 0.2821, 0.1369, 0.9242], ["O", 0.3354, 0.1802, 0.2774], ["O", 0.5939, 0.9974, 0.4714], ["O", 0.4905, 0.576, 0.7061], ["O", 0.4105, 0.9719, 0.9285], ["O", 0.1284, 0.383, 0.1608], ["Si", 0.5575, 0.4889, 0.7791], ["O", 0.6002, 0.557, 0.8781], ["Si", 0.1189, 0.3814, 0.8303], ["O", 0.7912, 0.0983, 0.397], ["O", 0.6115, 0.3938, 0.0122]]}, "run_times": ["r²SCAN and HSE06 on the channel in our DFT code, 2 runs (3 to 12 atoms): 8 to 30 s each on 16 vCPUs (AMD EPYC, Intel Xeon).", "melt, quench and vibrations of the glass with PET-MAD, 6 runs (107 atoms): 1,964 to 2,079 s each on 4 vCPUs (AMD EPYC).", "r²SCAN relaxation of the glass in our DFT code, 6 runs (107 atoms): 195 to 845 s each on 16 vCPUs (AMD EPYC).", "levels of the glass in our DFT code, once with HSE06 and twice with dielectric-dependent PBE0, 6 runs (107 atoms): 280 to 565 s each on 16 vCPUs (AMD EPYC, Intel Xeon).", "melt and quench of the film with PET-MAD, 16 runs (138 atoms): 1,981 to 4,602 s each on 4 vCPUs (AMD EPYC).", "relaxation of the sheet on the film with PET-MAD and D3, 16 runs (174 atoms): 492 to 724 s each on 4 vCPUs (AMD EPYC).", "r²SCAN+rVV10 relaxation of the stack in our DFT code, 16 runs (174 atoms): 58 to 160 s each on 16 vCPUs (AMD EPYC)."]}